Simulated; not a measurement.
{"formula": "Pd3P2Se6S2", "space_group": "P-3m1", "property": "Seebeck coefficient against doping and temperature", "of": {"carriers": "holes"}, "method": {"name": "Boltzmann equation at a constant relaxation time, on HSE06's bands with spin–orbit coupling, as our own script fitted them to its levels and r²SCAN's", "program": "The DFT code and BoltzTraP2 26.3.1", "known_error": "In our only tests with gaps over 1 eV in r²SCAN, on three oxides and TiCoSb, whose gaps reach 2.2 eV, it fell short of all 14 measured coefficients, typically by a third."}, "notes": ["BoltzTraP2 interpolated the bands from 96 k-points that symmetry leaves distinct, and misses further points near the edges by about 3 meV.", "Each mass is that of one parabolic band with as many holes and the same conductivity or Seebeck coefficient.", "The values without an axis are for grains of all orientations side by side.", "While one sign of carrier conducts, the coefficient depends on how the relaxation time changes with energy, and not on its length. The second set of values has scattering in proportion to the density of states, which in doped crystals missed measurements by more, nearly always falling short, and sometimes had the wrong sign.", "The highest power factor is sought among the dopings of 10¹⁷ to 10²¹ per cm³ that give the coefficient the carriers' own sign, and leave the Fermi level within 0.5 eV of the gap.", "Doping only moves the Fermi level in the static crystal's bands, which is crude at 10²¹ per cm³. Phonon drag and polarons are left out, and whether the crystal can be so doped or so heated isn't calculated.", "The remaining notes are on the crystal's structure and ground state.", "The gap in r²SCAN+rVV10 is typically 20 to 30% too narrow, by our tests."], "values": {"net_doping_per_cm3": [1e+18, 1e+19, 1e+20, 1e+21], "seebeck_coefficient_microvolt_per_K": {"300 K": [668, 470, 280, 108], "600 K": [744, 546, 348, 152], "900 K": [775, 577, 378, 179]}, "seebeck_coefficient_with_scattering_by_density_of_states_microvolt_per_K": {"300 K": [558, 362, 182, 69], "600 K": [681, 483, 289, 120], "900 K": [737, 539, 342, 154]}, "seebeck_coefficient_by_axis_microvolt_per_K": {"a": {"300 K": [676, 478, 287, 109], "600 K": [745, 546, 348, 150], "900 K": [772, 574, 376, 175]}, "c": {"300 K": [630, 433, 247, 101], "600 K": [738, 540, 344, 162], "900 K": [789, 591, 394, 202]}}, "conductivity_over_relaxation_time_1e18_per_ohm_m_s": {"300 K": [0.015, 0.15, 1.6, 15], "600 K": [0.013, 0.13, 1.3, 12], "900 K": [0.011, 0.11, 1.1, 9.8]}, "conductivity_over_relaxation_time_by_axis_1e18_per_ohm_m_s": {"a": {"300 K": [0.019, 0.19, 2.0, 20], "600 K": [0.017, 0.17, 1.7, 16], "900 K": [0.014, 0.14, 1.4, 12]}, "c": {"300 K": [0.0083, 0.082, 0.79, 6.0], "600 K": [0.006, 0.06, 0.59, 5.1], "900 K": [0.005, 0.05, 0.49, 4.5]}}, "fermi_level_below_the_valence_band_top_eV": {"300 K": [-0.12, -0.06, 0.0, 0.1], "600 K": [-0.32, -0.2, -0.07, 0.07], "900 K": [-0.53, -0.35, -0.17, 0.03]}, "conductivity_mass_in_electron_masses": {"300 K": [1.8, 1.8, 1.8, 1.9], "600 K": [2.1, 2.1, 2.1, 2.3], "900 K": [2.6, 2.6, 2.6, 2.9]}, "seebeck_mass_in_electron_masses": {"300 K": [3.9, 3.9, 4.0, 3.9], "600 K": [3.5, 3.5, 3.5, 3.1], "900 K": [3.0, 2.9, 2.9, 2.7]}, "highest_power_factor_over_relaxation_time_1e10_W_per_m_K2_s": {"300 K": 20, "600 K": 29, "900 K": 32}, "doping_at_that_power_factor_per_cm3": {"300 K": 6e+20, "600 K": 7e+20, "900 K": 9e+20}, "seebeck_coefficient_at_that_power_factor_microvolt_per_K": {"300 K": 150, "600 K": 184, "900 K": 193}, "gap_of_these_bands_eV": 2.07}, "structure": {"cell": {"a": 7.149, "c": 7.353}, "sites": [["Pd", "3e", 0.5, 0, 0], ["P", "2d", "1/3", "2/3", 0.35], ["Se", "6i", 0.175, 0.825, 0.1923], ["S", "2d", "1/3", "2/3", 0.6109]], "relaxed_in": "r²SCAN+rVV10", "starting_structure": "a calculated one, made by putting other elements into a structure from the Materials Project or the Crystallography Open Database and relaxing it with the learned potential PET-OMat"}, "ground_state": {"method": "r²SCAN+rVV10", "program": "dft", "energy_above_hull_meV_per_atom": 13, "magnetic_order": "none"}, "notes_on_the_results": {"notes": ["The bands are r²SCAN's, corrected by a fit to HSE06's own levels at 48 k-points. Near the edges the fit misses a point that is left out of it by about 12 meV, on average.", "The bands have a gap of 2.07 eV, against a gap of 1.36 eV in r²SCAN with spin–orbit coupling.", "Within 0.3 eV of their top, the valence bands have maxima at A (one valley), at L (3 valleys, 0.05 eV lower), at A (one valley, 0.17 eV lower) and at a point near k = (0.37, 0, 0.17) (6 valleys, 0.28 eV lower). Here k is in the reciprocal axes of the conventional cell. Valleys with a barrier of under 15 meV between them count as one."]}, "run_times": {"this_property": ["r²SCAN single point, 2 runs (13 atoms): 6 s (36 k-points) and 25 s (135 k-points) on 4 vCPUs (Intel Xeon).", "r²SCAN single point with band energies, 2 runs (13 atoms, 36 k-points): 6 s (bands at 7 k-points) and 10 s (bands at 39 k-points) on 4 vCPUs (AMD EPYC 9R45).", "r²SCAN single point with band energies (13 atoms, 36 k-points, bands at 18 k-points): 3 s on one H100 GPU.", "r²SCAN+SOC single point with band energies, 6 runs (13 atoms, 36 k-points): from 10 s (bands at 12 k-points) to 42 s (bands at 74 k-points) on 16 vCPUs, summing to 2.6 min.", "Gaussian-process model of a hybrid's correction to the bands, 4 runs: 1 to 2 s each on 4 vCPUs (AMD EPYC), summing to 6 s.", "HSE06+SOC single point with band energies, 6 runs (13 atoms, 18 k-points, light settings): from 1.9 min (bands at 6 k-points) to 3.7 min (bands at 9 k-points) on 32 vCPUs (Intel Xeon), summing to 16 min.", "BoltzTraP2, band interpolation and Boltzmann transport (13 atoms, 13 bands, 96 irreducible k-points): 4 s on 4 vCPUs (AMD EPYC).", "BoltzTraP2, band interpolation and search for valleys (13 atoms, 13 bands, 96 irreducible k-points): 2 s on 4 vCPUs (AMD EPYC).", "Together these used 9.4 vCPU-hours and 3 s of an H100."]}}